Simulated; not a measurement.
{"formula": "Y4Hf3O12", "space_group": "P-1", "property": "point defect", "of": {"defect": "Mg on Y's site", "site": ["Y", "2i", 0.1139, 0.1332, 0.4016]}, "method": {"name": "HSE06 supercell at one k-point, with the atoms held where r²SCAN left them after a search in PBEsol, and corrected for its size", "program": "VASP 6.6.1, with our DFT code for the band gap and the permittivities, and pydefect 0.10.1 for the correction", "known_error": "Only two deep acceptors' levels were checked, which were 0.06 and 0.13 eV deeper than measured; it binds localised holes less deeply than our study in r²SCAN, by up to 2 eV in the widest gaps."}, "notes": ["VASP then ran HSE06 on four of the defect's structures and on the perfect cell, with the atoms held. Those are the states that were stable in r²SCAN or might become so, and the hybrid hasn't tested any other charge. The valence-band top is the perfect cell's highest level, moved by r²SCAN's step from its k-point to the true top, and the gap of 6.1 eV is HSE06's by our DFT code. These values leave out spin–orbit coupling, which hardly changes the ground state's gap.", "This Mg has no valence electron left to give once the defect's charge is −1, so at +1 the further holes are on the host's atoms. Only the nearest neighbours are listed, so longer bonds may be left out.", "The remaining notes are on the crystal's structure and ground state.", "The gap in r²SCAN is typically 20 to 30% too narrow, by our tests."], "caution": "Some of these results are doubtful; see the notes after them.", "structure": {"cell": {"a": 6.336, "b": 6.432, "c": 12.714, "alpha": 99.26, "beta": 99.21, "gamma": 99.31}, "sites": [["Y", "2i", 0.1139, 0.1332, 0.4016], ["Y", "2i", 0.1909, 0.3888, 0.6822], ["Y", "2i", 0.2045, 0.3902, 0.1815], ["Y", "2i", 0.358, 0.6951, 0.9483], ["Hf", "2i", 0.1073, 0.1426, 0.9055], ["Hf", "2i", 0.3525, 0.6708, 0.4476], ["Hf", "2i", 0.4911, 0.9929, 0.7467], ["O", "2i", 0.0647, 0.8337, 0.9622], ["O", "2i", 0.0698, 0.4129, 0.8426], ["O", "2i", 0.0916, 0.8182, 0.4615], ["O", "2i", 0.0952, 0.4338, 0.343], ["O", "2i", 0.1796, 0.0545, 0.7165], ["O", "2i", 0.1851, 0.0328, 0.2039], ["O", "2i", 0.3132, 0.402, 0.028], ["O", "2i", 0.3287, 0.423, 0.534], ["O", "2i", 0.4223, 0.076, 0.9046], ["O", "2i", 0.4263, 0.7005, 0.2944], ["O", "2i", 0.4273, 0.6835, 0.7783], ["O", "2i", 0.476, 0.1161, 0.4106]], "relaxed_in": "r²SCAN", "starting_structure": "a guess, made by putting other elements into another crystal's structure, and relaxing or resizing it with learned potentials"}, "values": {"host_band_gap_eV": 6.12, "stable_charges": [1, -1], "transition_levels": [{"charges": "+1/-1", "above_valence_band_eV": 1.16, "below_conduction_band_eV": 4.96}]}, "ground_state": {"method": "r²SCAN", "program": "our DFT code", "energy_above_hull_meV_per_atom": 10, "magnetic_order": "none"}, "notes_on_the_results": {"notes": ["Charges from +3 to −1 were calculated, in a supercell of 114 atoms whose images lie 9.7 Å apart. There, at one mean-value k-point, away from Γ, VASP relaxed 16 defect structures with PBEsol, and then, with r²SCAN, the best at each charge that the defect held. A relaxation stops, often at its first step in the second functional, once it is predicted to gain under 4 meV more in the first or 8 meV in the second, and that gain is counted. One that runs out of steps may have up to 50 meV left. The size correction (after Kumagai and Oba) uses a static permittivity of 17 to 21 by axis. Of three sites it is on the one that is lowest at a charge of −1, by 0.16 and 0.18 eV in PBEsol. Its other charges were started only there, and on another site its levels may differ. Of the four sites that Y has, only three were calculated.", "As the Fermi level rises through the gap, the defect's charge goes from +1 to −1. (+1/−1) lies 1.16 eV above the valence-band top and 4.96 eV below the conduction-band bottom. It takes more than one electron at once (negative U), and there the charge 0 lies 0.16 eV higher.", "Counting from the valence-band top, the study from r²SCAN's energies, in the same gap, has (+1/0) unsettled at 0.81 eV; (0/−1) at 1.31 eV. That study's energy at a charge of 0 isn't plain r²SCAN's, whose self-interaction tends to spread a carrier. The trapped hole's energy is taken from its orbital, as calculated in the same structure without that carrier.", "At a charge of −1, it has 6 O at 2.07 to 2.43 Å, where Y had 7 O at 2.20 to 2.62 Å (of which 1 O is now 3.09 Å away). At a charge of +1, it has 6 O at 2.01 to 2.47 Å, where Y had 7 O at 2.20 to 2.62 Å (of which 1 O is now 2.97 Å away), and lies 0.3 Å off the site, and one O atom has moved 0.8 Å off its site, and two O have formed a bond of 1.52 Å.", "At a charge of +1, HSE06 leaves a force of 0.9 eV/Å, net of any in the perfect cell, on an atom, so that state might gain up to some tenths of an eV by relaxing. With self-interaction taken out, the study in r²SCAN traps a hole 1.31 eV from the valence-band top, at a charge of 0. Methods can differ by half an eV or more on such a carrier, even on one structure.", "HSE06 often makes so wide a gap too narrow, by a few tenths of an eV or, in the widest, by over 2 eV, so levels may lie further from one edge or both than is given, and one just inside the true gap may be missed.", "The remaining notes are on the crystal's structure and ground state.", "The crystal lies 10 meV per atom above another structure of this formula, one from our own calculations in space group P-1 too but with its atoms arranged differently."]}, "run_times": {"this_property": ["Our DFT code, r²SCAN single point (38 atoms, 24 k-points): 10 s on 16 vCPUs (AMD EPYC).", "Our DFT code, HSE06 single point with band energies (38 atoms, 12 k-points, bands at 6 k-points): 7.8 min on 16 vCPUs (AMD EPYC).", "Our DFT code, r²SCAN single point with band energies (38 atoms, 50 k-points, bands at 4 k-points): 20 s on 16 vCPUs (Intel Xeon).", "Our DFT code, r²SCAN DFPT Γ-point phonons, permittivity and Born charges with their ground state (38 atoms, 24 k-points, further k-points of its own for the field's response): 3.6 min on 16 vCPUs (AMD EPYC).", "pydefect, finite-size charge corrections, 27 runs: 2 to 7 s each on 4 vCPUs (AMD EPYC), summing to 75 s.", "Its runs, timed or not, include those on the perfect crystal, and the semilocal search for the defect's structures."]}}